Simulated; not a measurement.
{"formula": "YHfPt2", "space_group": "P2_1/m", "property": "Bader charges", "method": {"name": "r²SCAN, with Bader's analysis of the density", "program": "our DFT code", "known_error": "In our tests on over 100 crystals, our DFT code's and VASP's mean charges of an element differed by 0.01 e in the median, and by about 0.3 e at most, in perchlorates, where our DFT code's match a calculation with all the electrons."}, "notes": ["Sites are numbered by element in the order of the structure's list, and are given only where an element's atoms differ by 0.05 e or more.", "A Bader charge is not an oxidation state: in a salt it's usually smaller, and in an alloy it also counts how the atoms share the space.", "Our own script averages the atoms' charges, and gives any maximum of the density on a bond between two like atoms of a non-metal or metalloid to those atoms.", "Electrons between the atoms, as in an electride, count as an atom's unless the density has a maximum there.", "The values leave out spin–orbit coupling."], "structure": {"cell": {"a": 5.692, "b": 4.46, "c": 6.834, "beta": 110.15}, "sites": [["Y", "2e", 0.18, 0.25, 0.4037], ["Hf", "2e", 0.6388, 0.25, 0.8933], ["Pt", "2e", 0.117, 0.25, 0.8933], ["Pt", "2e", 0.6306, 0.25, 0.2791]], "relaxed_in": "r²SCAN", "starting_structure": "a calculated one from the Alexandria database"}, "values": {"mean_charges_e": {"Y": 1.78, "Hf": 1.77, "Pt": -1.77}, "charges_of_unlike_sites_e": {"Pt1": -1.58, "Pt2": -1.97}, "mean_basin_volumes_Å3": {"Y": 15.0, "Hf": 13.3, "Pt": 26.5}}, "ground_state": {"method": "r²SCAN", "program": "our DFT code", "energy_above_hull_meV_per_atom": 71, "magnetic_order": "none"}, "run_times": {"this_property": ["Our DFT code, r²SCAN single point with Bader charges (8 atoms, 560 k-points): 18 s on 16 vCPUs (AMD EPYC)."]}}